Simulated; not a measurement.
{"formula": "CoSi2", "space_group": "Fm-3m", "property": "orbital make-up of the electronic states", "method": {"name": "r²SCAN, with Löwdin's projections of the states", "program": "our DFT code", "known_error": "In our tests on 61 crystals, our DFT code and VASP agreed within 0.05 eV on a centre and 1 point on a share nine times in ten, but another choice of orbitals often changes a share by 10 to 60% of itself, and typically moves a centre by 0.1 eV, or by 0.3 for an early metal's d and 0.7 for a metal's p."}, "notes": ["Our DFT code projects the states on free atoms' orbitals, made orthogonal by Löwdin's method, and our own script averages over energy, so counts and shares are approximate.", "A shell's centre is the mean energy of the middle 80% of its filled states, over all its element's atoms, and its marks are the means around their 10% and 90% points. Its count includes its share of the bonds, so a formally empty shell has one too.", "Energies are from the Fermi level, and states are counted down to −12 eV, or −17 for Si 3p. A shell may have gaps between its marks, so its centre is a mean and needn't be a level. Weight in a distant band can pull a mark far out, and the centre too.", "Densities of states are of both spins, and are converged to about 5%, except beside narrow peaks and in dips. Those at the Fermi level are averaged over about 0.1 eV, so beside a steep edge they take in its tail.", "The rest of the states lies in shells that aren't named, such as most elements' outer s, or in no orbital, as between the atoms. Most metals' empty p shells aren't projected on, so their neighbours' counts and shares take in part of that weight."], "values": {"filled_shells": {"Co 3d": {"electrons_per_atom": 8.1, "centre_eV": -2.24, "lower_mark_eV": -4.7, "upper_mark_eV": -0.8}, "Si 3p": {"electrons_per_atom": 2.8, "centre_eV": -4.58, "lower_mark_eV": -9.5, "upper_mark_eV": -0.9}}, "states_at_the_fermi_level_per_eV_per_atom": 0.32, "mean_states_per_eV_per_atom_in_ranges_from_the_fermi_level": {"−1.5 to 0 eV": 0.72, "−0.3 to 0 eV": 0.38, "0 to 0.3 eV": 0.28, "0 to 1.5 eV": 0.18}, "shares_at_the_fermi_level_percent": {"Co 3d": 44, "Si 3p": 42, "the rest": 14}, "states_at_the_fermi_level_per_eV_per_atom_of_its_element": {"Co 3d": 0.42, "Si 3p": 0.2}}, "structure": {"cell": {"a": 5.315}, "sites": [["Co", "4a", 0, 0, 0], ["Si", "8c", 0.25, 0.25, 0.25]], "relaxed_in": "r²SCAN", "starting_structure": "a measured one from the Crystallography Open Database"}, "ground_state": {"method": "r²SCAN", "program": "our DFT code", "energy_above_hull_meV_per_atom": 0, "magnetic_order": "none"}, "notes_on_the_results": {"notes": ["Within 1.5 eV of the Fermi level the density of states, per eV and atom and averaged over about 0.1 eV, is highest (0.99) at the lower end of that range. Within 1.5 eV of the Fermi level it is lowest (0.096) at the upper end of that range."]}, "run_times": {"this_property": ["Our DFT code, r²SCAN single point with density of states (3 atoms, 12×12×12 k-mesh, 21×21×21 k-mesh for the density of states): 4 s on 4 vCPUs (AMD EPYC)."]}}